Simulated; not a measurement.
{"formula": "Tb6IrI10", "space_group": "P-1", "property": "band gap and magnetic moments under pressure", "method": {"name": "r²SCAN+rVV10, from cells of slightly less and more volume with the shape and atoms relaxed, at 0 K", "program": "our DFT code", "known_error": "In our tests of r²SCAN on nine mostly stiff crystals without moments, the gap's dE/d ln V was on average 1.0 eV from the measured one and its dE/dP 7 meV per GPa, though a soft crystal's error per GPa can be many times that, and those tests say nothing of a magnet's slopes; none of those tests used our PAW files with 4f in the core."}, "notes": ["With 4f held in the core, the band edges are those of the other electrons, and the real crystal may have a 4f level between them.", "The slopes leave out spin–orbit coupling, which can change them.", "The remaining notes are on the crystal's structure and ground state.", "Tb is calculated as trivalent, with its 4f electrons held in the core, so their moment and levels are left out. Its PAW file is pslibrary's, regenerated with an added f projector that was set by agreement with VASP.", "The ground state's values with spin–orbit coupling are our DFT code's without it, plus the changes that VASP finds in r²SCAN, since our DFT code can't add it with our PAW files that hold 4f electrons in the core.", "r²SCAN+rVV10 can choose the wrong magnetic order, or give one to a crystal that really has none."], "caution": "Some of these results are doubtful; see the notes after them.", "structure": {"cell": {"a": 7.619, "b": 9.602, "c": 9.537, "alpha": 107.6, "beta": 97.08, "gamma": 105.2}, "sites": [["Tb", "2i", 0.027, 0.7073, 0.9119], ["Tb", "2i", 0.1132, 0.0396, 0.7608], ["Tb", "2i", 0.3585, 0.1303, 0.1708], ["Ir", "1a", 0, 0, 0], ["I", "2i", 0.0894, 0.3721, 0.8139], ["I", "2i", 0.2075, 0.7329, 0.6412], ["I", "2i", 0.268, 0.0893, 0.4664], ["I", "2i", 0.366, 0.4635, 0.2782], ["I", "2i", 0.4529, 0.8125, 0.0947]], "relaxed_in": "r²SCAN+rVV10", "starting_structure": "a calculated one from the Materials Project"}, "values": {"gap_slope_with_pressure_meV_per_GPa": -48.3, "gap_slope_with_log_volume_eV": 1.03, "least_direct_gap_slope_with_log_volume_eV": 0.72, "log_moment_slope_with_log_volume": 0.3, "hydrostatic_bulk_modulus_GPa": 21.4}, "ground_state": {"method": "r²SCAN+rVV10", "program": "our DFT code", "energy_above_hull_meV_per_atom": 0, "band_gap_eV": 0.12, "band_gap_with_spin_orbit_eV": 0.12, "magnetic_order_without_4f_moments": "ferromagnetic", "kind_of_order_is_decided_in_this_method": false}, "notes_on_the_results": {"notes": ["With 1% less and more volume (steps of 0.01 in ln V), and the shape and atoms relaxed, in the same magnetic order, the pressure changes by +0.22 and −0.20 GPa, which is a bulk modulus of 21.4 GPa. Each 1% of volume changes a by 0.31%, b by 0.27% and c by 0.30%, and the angles too.", "The r²SCAN+rVV10 gap changes by −10 meV when squeezed and by +11 meV when stretched, so dE/d ln V is 1.03 eV and dE/dP is −48.3 meV per GPa.", "The least direct gap changes by −7 meV when squeezed and by +7 meV when stretched, so its dE/d ln V is 0.72 eV and its dE/dP is −33.6 meV per GPa.", "The integral of the spin density's size, which is 0.07 μB per atom, changes by −0.30% when squeezed and by +0.29% when stretched, so d ln m/d ln V is 0.30. The net moment doesn't change.", "A slope of under 1 eV in the volume is within the method's error, so even its sign is unsure.", "The remaining notes are on the crystal's structure and ground state.", "The magnetic order is undecided, since a rougher run with opposed spins, which are slight within the atomic spheres, ended near or below parallel spins and wasn't followed up.", "The ground state's band edges weren't searched for again with spin–orbit coupling, so its gap with that may be too wide.", "In r²SCAN+rVV10, a gap as narrow as this crystal's is often half the real one, or less."]}, "run_times": {"this_property": ["Our DFT code, r²SCAN+rVV10 relaxation in a fixed cell, 11 runs (17 atoms, 80 k-points, spin-polarised): from 93 s (4 steps) to 8.4 min (5 steps) on 16 vCPUs, summing to 40 min.", "Our DFT code, r²SCAN+rVV10 single point with band energies, 3 runs (17 atoms, 80 k-points, bands at 153 k-points, spin-polarised): 80 s to 3.0 min each on 16 vCPUs, summing to 6.8 min.", "Together these used 12 vCPU-hours."]}}